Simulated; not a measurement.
{"formula": "Tl3CuZn2F9", "space_group": "C2/m", "property": "magnetic ground state among collinear orders", "method": {"name": "r²SCAN", "program": "dft", "known_error": "On insulators without a U in our tests, it told rightly whether a magnet has a net moment or is an antiferromagnet in 124 of 135, missed measured ordered moments by 0.4 μB on average, and gave an order to 9 of 22 that really have none. Its competing phases and elements may have used any of our builds. Put on one zero, their energies agreed within 0.13 meV per atom in nine of ten, but about one magnetic run in fifty ended in another state."}, "notes": ["The moments are spins alone, and a site's is that within a sphere whose radius is about 0.4 of its atom's shortest bond.", "A label such as F4 counts that element's sites, in the structure's order.", "The values with spin–orbit coupling rest on a further run, with no atom moved and the spins started along c. All the others leave it out."], "caution": "Some of these results are doubtful; see the notes after them.", "values": {"magnetic_order": "ferromagnetic", "kind_of_order_is_decided_in_this_method": false, "net_moment_μB_per_formula_unit": 1.0, "magnetisation_T": 0.055, "site_moments_μB": {"Cu": 0.77, "F4": 0.05}, "with_spin_orbit": {"sizes_of_spin_moments_μB": {"Cu": 0.77}, "net_spin_moment_μB_per_formula_unit": 1.0}, "without_it_on_the_same_k_points": {"sizes_of_spin_moments_μB": {"Cu": 0.77}, "net_spin_moment_μB_per_formula_unit": 1.0}, "list_of_orders_from_another_structure_or_filling": [{"order": "spins opposed in 2/3 of the Cu–Cu pairs at 5.82 Å and all at 7.13 Å", "energy_meV_per_magnetic_atom": -46}, {"order": "spins opposed in 2/3 of the Cu–Cu pairs at 5.82 Å and none at 7.13 Å", "energy_meV_per_magnetic_atom": -13.1}, {"order": "parallel spins", "energy_meV_per_magnetic_atom": 0}, {"order": "spins opposed in none of the Cu–Cu pairs at 5.82 Å and all at 7.13 Å", "energy_meV_per_magnetic_atom": 1.9}]}, "structure": {"cell": {"a": 10.289, "b": 5.736, "c": 7.165, "beta": 92.87}, "sites": [["Tl", "2a", 0, 0, 0], ["Tl", "4i", 0.3285, 0, 0.6642], ["Cu", "2c", 0, 0, 0.5], ["Zn", "4i", 0.3379, 0, 0.1641], ["F", "2b", 0, 0.5, 0], ["F", "4e", 0.25, 0.25, 0], ["F", "4i", 0.1868, 0, 0.326], ["F", "8j", 0.0738, 0.241, 0.6644]], "relaxed_in": "r²SCAN", "starting_structure": "a calculated one from the Alexandria database"}, "ground_state": {"method": "r²SCAN", "program": "dft", "energy_above_hull_meV_per_atom": 13}, "notes_on_the_results": {"notes": ["By their coarse meshes of k-points, the list's energies can be several meV off.", "The crystal's relaxation began in space group P-3m1 with 15 atoms in the primitive cell, and didn't keep that symmetry.", "The magnetic order is undecided, since an order that lay near or below parallel spins in rougher runs has no final run on this structure. The values are for the lowest that has one.", "This is the lowest state found from seven collinear starts. The list's distances and energies, per Cu, are from rougher runs with fewer k-points, on the structure to which parallel spins first relaxed. With the two compared states relaxed and with the full k-points, the best other state lies 1.2 meV per Cu higher. The list leaves out the state without moments, which lies at +373. In the list, the states at 0 and +1.9 are metals.", "Parallel spins gain 264 meV per Cu on leaving the crystal's symmetry, under which the electrons share a degenerate level's orbitals equally. That comes from filling some of those orbitals rather than others, together with the distortion, and mostly from the filling if the atoms hardly move.", "Another order, which lay 13.1 meV per Cu below parallel spins in the rougher runs, has no final run on this state's structure. So their lead may be smaller.", "The list is from before parallel spins gained 264 meV per Cu, so its differences hold much of that gain, and aren't couplings of the spins.", "Without a U, the gap in r²SCAN of a compound with moments on an open d shell can be several times too narrow."]}}